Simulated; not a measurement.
{"formula": "C13H7F4N", "space_group": "P2_1", "property": "relaxed structure and formation energy", "method": {"name": "r²SCAN+rVV10", "program": "dft", "known_error": "On molecular and organic crystals with hydrogen in our tests, none with a Hubbard U, it put 14 formation energies 0.1 eV per atom below their measured enthalpies, and made volumes 5% too small, on average. Its competing phases and elements may have used any of our builds. Put on one zero, their energies agreed within 0.13 meV per atom in nine of ten, but about one magnetic run in fifty ended in another state."}, "notes": ["The hull is built from a list of measured and predicted phases of these elements, in the same method. Most of those were relaxed by a learned potential and then loosely by DFT, which in a few left the potential's cell as it was.", "The formation energy leaves out zero-point energy, which matters with so much hydrogen.", "The cohesive energy is relative to free atoms, and not to free molecules.", "An organic compound can lie far above the hull and still keep, since its bonds change only over high barriers.", "The groups are judged by their atoms' distances, and leave out bonds to metals.", "A label such as C1 counts that element's sites, in the structure's order.", "The formation energy is relative to graphite, H₂ molecules, N₂ molecules and F₂ molecules.", "Our list of phases has no other structure of this formula, so none was compared.", "In a crystal of molecules, the gap in r²SCAN+rVV10 was typically 35 to 45% narrower than by G₀W₀ in our tests."], "values": {"formation_energy_eV_per_atom": -0.294, "energy_above_hull_meV_per_atom": 361, "cohesive_energy_eV_per_atom": 5.29, "band_gap_eV": 2.3, "gap_is_direct": false, "least_direct_gap_eV": 2.81, "density_g_per_cm3": 1.68, "volume_Å3_per_atom": 10.02, "magnetic_order": "none", "covalent_groups_of_non_metals_per_formula_unit": {"C13H7F4N": 1}, "dimensions_of_bonding": 0, "is_polar": true, "nearest_neighbours_Å": {"C–H": 1.08, "C–N": 1.28, "C–F": 1.34, "C–C": 1.38}, "neighbours": {"C1, C3, C4, C5, C11 and C13": "1 H at 1.08 Å and 2 C at 1.38 to 1.40 Å (C–C–C 117 to 122°)", "C2, C8, C10 and C12": "1 F at 1.34 to 1.35 Å and 2 C at 1.38 to 1.40 Å", "C6": "1 N at 1.39 Å and 2 C at 1.40 Å", "C7": "3 C (1 at 1.39, 1 at 1.40 and 1 at 1.45 Å)", "C9": "1 H at 1.09 Å, 1 N at 1.28 Å and 1 C at 1.45 Å (N–C–C 122°)", "H1, H2, H3, H4, H5, H6 and H7": "1 C at 1.08 to 1.09 Å", "N": "2 C at 1.28 and 1.39 Å (118° apart)", "F1, F2, F3 and F4": "1 C at 1.34 to 1.35 Å"}, "lowest_mixture_of_other_formulas": [{"formula": "C", "share_of_atoms": 0.52}, {"formula": "NH4(HF)3F", "space_group": "R3c", "share_of_atoms": 0.48, "formation_energy_eV_per_atom": -1.365, "structure_is_from": "the Materials Project"}], "energy_above_that_mixture_meV_per_atom": 361}, "structure": {"cell": {"a": 10.88, "b": 3.61, "c": 12.903, "beta": 98.45}, "sites": [["C", "2a", 0.122, 0.0098, 0.131], ["C", "2a", 0.1317, 0.504, 0.646], ["C", "2a", 0.1412, 0.9396, 0.0292], ["C", "2a", 0.1551, 0.4248, 0.546], ["C", "2a", 0.2154, 0.9374, 0.2147], ["C", "2a", 0.2216, 0.6499, 0.724], ["C", "2a", 0.2531, 0.7854, 0.0076], ["C", "2a", 0.2732, 0.5, 0.5237], ["C", "2a", 0.274, 0.6865, 0.9024], ["C", "2a", 0.3268, 0.7946, 0.1939], ["C", "2a", 0.3384, 0.7262, 0.6957], ["C", "2a", 0.3454, 0.717, 0.0923], ["C", "2a", 0.3654, 0.6535, 0.596], ["H", "2a", 0.0341, 0.1204, 0.1472], ["H", "2a", 0.0702, 0.0019, 0.9637], ["H", "2a", 0.0849, 0.3027, 0.488], ["H", "2a", 0.2031, 0.9909, 0.295], ["H", "2a", 0.3646, 0.5658, 0.8951], ["H", "2a", 0.4081, 0.8562, 0.7525], ["H", "2a", 0.456, 0.715, 0.575], ["N", "2a", 0.1901, 0.7299, 0.8225], ["F", "2a", 0.0179, 0.427, 0.6694], ["F", "2a", 0.2985, 0.4178, 0.4271], ["F", "2a", 0.4194, 0.7215, 0.2719], ["F", "2a", 0.4551, 0.568, 0.0777]], "relaxed_in": "r²SCAN+rVV10", "before_relaxation": {"source": "a measured one from the Crystallography Open Database", "space_group": "P2_1", "cell": {"a": 11.055, "b": 3.698, "c": 13.014, "beta": 98.72}, "sites": [["C", "2a", 0.1232, 0, 0.13], ["C", "2a", 0.1337, 0.5206, 0.6474], ["C", "2a", 0.1428, 0.9412, 0.0301], ["C", "2a", 0.1573, 0.4395, 0.5499], ["C", "2a", 0.2148, 0.9383, 0.2134], ["C", "2a", 0.2228, 0.6693, 0.7249], ["C", "2a", 0.2515, 0.7896, 0.0088], ["C", "2a", 0.272, 0.5058, 0.5277], ["C", "2a", 0.2727, 0.6952, 0.9027], ["C", "2a", 0.3229, 0.7951, 0.1932], ["C", "2a", 0.3377, 0.7339, 0.6973], ["C", "2a", 0.3422, 0.7204, 0.093], ["C", "2a", 0.364, 0.6591, 0.5987], ["H", "2a", 0.0455, 0.0845, 0.1425], ["H", "2a", 0.081, 0.0051, 0.9741], ["H", "2a", 0.0956, 0.34, 0.499], ["H", "2a", 0.2029, 0.9937, 0.2825], ["H", "2a", 0.349, 0.5931, 0.893], ["H", "2a", 0.4002, 0.8325, 0.7477], ["H", "2a", 0.4422, 0.7109, 0.5804], ["N", "2a", 0.1914, 0.7471, 0.8241], ["F", "2a", 0.0213, 0.4572, 0.6699], ["F", "2a", 0.2977, 0.4193, 0.4314], ["F", "2a", 0.4163, 0.7185, 0.2711], ["F", "2a", 0.4514, 0.5722, 0.0783]]}}, "measured": ["Measured at 100 K: a = 11.055 Å, b = 3.698 Å, c = 13.014 Å and β = 98.72° (Kaur and Choudhury, CrystEngComm, 2015; COD 7219798). The relaxed volume is 4.7% smaller. In the measured cell, the relaxed fractional coordinates put every atom but H within 0.10 Å of its measured place, and every H within 0.22 Å. A measured place of H is often rough, above all where it was found with X-rays, which hardly see H and put it too near the atom that it is bonded to."], "notes_on_the_results": {"notes": ["DFT reaches this structure both by itself and after a learned potential has taken the relaxation's first steps. No distortion of lower symmetry was looked for, except any that an order of spins or orbitals brings, so the crystal may be unstable against one.", "The strongest bonds, judged by their lengths, form separate C₁₃H₇NF₄ groups, and the shortest contact between those is H–H at 2.18 Å. Between atoms other than H it is F–F at 2.78 Å.", "No moments survive from a start with parallel spins.", "The band gap is indirect, from the zone-boundary point k = (0, 0, 0.5) to the zone-boundary point k = (0, 0.5, 0.5). The least direct gap lies at the zone-boundary point k = (0, 0, 0.5). Here k is in the reciprocal axes of the conventional cell."]}, "run_times": {"relaxation_and_ground_state": ["The learned potential PET-MAD, first guess at the structure, which DFT may not use (50 atoms): 37 s on 4 vCPUs (AMD EPYC).", "r²SCAN+rVV10 single point, 2 runs (50 atoms, 20 k-points, spin-polarised): 12 to 13 s each on 16 vCPUs (AMD EPYC).", "r²SCAN+rVV10 relaxation, 4 runs (50 atoms): from 12 s (12 k-points, 9 steps) to 73 s (20 k-points, 14 steps) on 16 vCPUs, summing to 2.3 min.", "r²SCAN+rVV10 single point with band energies, 3 runs (50 atoms, 20 k-points): from 8 s (bands at 10 k-points) to 39 s (bands at 60 k-points) on 16 vCPUs, summing to 70 s.", "Together these used 64 vCPU-minutes."]}}